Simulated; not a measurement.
{"formula": "YNi4Zn8", "space_group": "I4/mmm", "property": "orbital make-up of the electronic states", "method": {"name": "r²SCAN, with Löwdin's projections of the states", "program": "our DFT code", "known_error": "In our tests on 61 crystals, our DFT code and VASP agreed within 0.05 eV on a centre and 1 point on a share nine times in ten, but another choice of orbitals often changes a share by 10 to 60% of itself, and typically moves a centre by 0.1 eV, or by 0.3 for an early metal's d and 0.7 for a metal's p."}, "notes": ["Our DFT code projects the states on free atoms' orbitals, made orthogonal by Löwdin's method, and our own script averages over energy, so counts and shares are approximate.", "A shell's centre is the mean energy of the middle 80% of its filled states, over all its element's atoms, and its marks are the means around their 10% and 90% points. Its count includes its share of the bonds, so a formally empty shell has one too.", "In our tests against measurement (in arXiv:1505.05245 and arXiv:2007.11150), r²SCAN put the d states of Zn and Cd 1.6 to 3.2 eV too high.", "Energies are from the Fermi level, and states are counted down to −12 eV, or −17 for Y 4d and Zn 3d. A shell may have gaps between its marks, so its centre is a mean and needn't be a level. Weight in a distant band can pull a mark far out, and the centre too.", "Densities of states are of both spins, and are converged to about 5%, except beside narrow peaks and in dips. Those at the Fermi level are averaged over about 0.1 eV, so beside a steep edge they take in its tail.", "The d shell of Y is wide enough to take in part of the neighbours' states, so its weight in the filled states and at the Fermi level can be too high."], "caution": "Some of these results are doubtful; see the notes after them.", "structure": {"cell": {"a": 8.459, "c": 4.984}, "sites": [["Y", "2a", 0, 0, 0], ["Ni", "8f", 0.25, 0.25, 0.25], ["Zn", "8i", 0.3435, 0, 0], ["Zn", "8j", 0.2758, 0.5, 0]], "relaxed_in": "r²SCAN", "starting_structure": "a calculated one from the Open Quantum Materials Database"}, "values": {"filled_shells": {"Y 4d": {"electrons_per_atom": 2.7, "centre_eV": -2.65, "lower_mark_eV": -6.8, "upper_mark_eV": -0.2}, "Ni 3d": {"electrons_per_atom": 9.0, "centre_eV": -1.81, "lower_mark_eV": -3.2, "upper_mark_eV": -0.8}, "Zn 3d": {"electrons_per_atom": 10.0, "centre_eV": -7.48, "lower_mark_eV": -8.0, "upper_mark_eV": -7.0}}, "states_at_the_fermi_level_per_eV_per_atom": 0.5, "mean_states_per_eV_per_atom_in_ranges_from_the_fermi_level": {"−1.5 to 0 eV": 0.81, "−0.3 to 0 eV": 0.53, "0 to 0.3 eV": 0.45, "0 to 1.5 eV": 0.38}, "shares_at_the_fermi_level_percent": {"Ni 3d": 35, "Y 4d": 19, "Zn 3d": 2, "the rest": 44}, "states_at_the_fermi_level_per_eV_per_atom_of_its_element": {"Y 4d": 1.24, "Ni 3d": 0.58, "Zn 3d": 0.014}}, "ground_state": {"method": "r²SCAN", "program": "our DFT code", "energy_above_hull_meV_per_atom": 15, "magnetic_order": "none"}, "notes_on_the_results": {"notes": ["Within 1.5 eV of the Fermi level the density of states, per eV and atom and averaged over about 0.1 eV, is highest (1.72) at the lower end of that range. Within 1.5 eV of the Fermi level it is lowest (0.23) at the upper end of that range.", "The rest of the states lies in shells that aren't named, such as most elements' outer s, or in no orbital, as between the atoms. At the Fermi level it is so large that the named shells are a poor description. Most metals' empty p shells aren't projected on, so their neighbours' counts and shares take in part of that weight."]}, "run_times": {"this_property": ["Our DFT code, r²SCAN single point with density of states (13 atoms, 8×8×8 k-mesh, 15×15×15 k-mesh for the density of states): 31 s on 16 vCPUs (AMD EPYC)."]}}